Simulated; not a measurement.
{"formula": "SrLa2Pt", "space_group": "R3m", "property": "orbital make-up of the electronic states", "method": {"name": "r²SCAN, with Löwdin's projections of the states", "program": "our DFT code", "known_error": "In our tests on 61 crystals, our DFT code and VASP agreed within 0.05 eV on a centre and 1 point on a share nine times in ten, but another choice of orbitals often changes a share by 10 to 60% of itself, and typically moves a centre by 0.1 eV, or by 0.3 for an early metal's d and 0.7 for a metal's p."}, "notes": ["Our DFT code projects the states on free atoms' orbitals, made orthogonal by Löwdin's method, and our own script averages over energy, so counts and shares are approximate.", "The values leave out spin–orbit coupling.", "The remaining notes are on the crystal's structure and ground state.", "r²SCAN can give a metal moments that are too large, or that the real one lacks, and can choose the wrong order."], "values": {"filled_shells": null, "shares_at_the_fermi_level_percent": null}, "structure": {"cell": {"a": 4.308, "c": 30.326}, "sites": [["Sr", "3a", 0, 0, 0], ["La", "3a", 0, 0, 0.2197], ["La", "3a", 0, 0, 0.4502], ["Pt", "3a", 0, 0, 0.8354]], "relaxed_in": "r²SCAN", "starting_structure": "a calculated one from the Alexandria database"}, "ground_state": {"method": "r²SCAN", "program": "our DFT code", "energy_above_hull_meV_per_atom": 64, "magnetic_order": "ferromagnetic", "kind_of_order_is_decided_in_this_method": false}, "notes_on_the_results": {"notes": ["A run for this analysis departs from the ground state's: a moment differs by 0.33 μB. So one of the two isn't converged, or they are in different states. For that reason its figures, which follow, don't count as the crystal's values. Filled states per atom, of the shells that this analysis covers, with their centre, and in brackets their mean energies around the 10% and the 90% mark: La 5d, 2.1 electrons at −2.00 eV (−4.36 to −0.20); La 4f, 0.1 electrons at −2.64 eV (−4.33 to −0.20); Pt 5d, 8.8 electrons at −4.12 eV (−4.51 to −3.78). Energies are from the Fermi level, and states are counted down to −12 eV, or −17 for La 5d. A shell may have gaps between its marks, and a little weight in a distant band can pull either one far out. The d shell of La is wide enough to take in part of its neighbours' states, so its count can be too high. The f shell of La is empty in the free atom, so what is counted in it is mixed in from other states, and depends much on the projection.", "A run for this analysis departs from the ground state's: a moment differs by 0.33 μB. So one of the two isn't converged, or they are in different states. For that reason its figures, which follow, don't count as the crystal's values. States at the Fermi level, per eV and per atom of each element: Sr 4d 0.856, La 5d 1.062, La 4f 0.088 and Pt 5d 0.053. So the states there are 23% Sr 4d, 56% La 5d, 5% La 4f, 1% Pt 5d and 15% in other orbitals. The d shells of Sr and La are wide enough to take in part of their neighbours' states, so their shares can be too high. The f shell of La is empty in the free atom, so its share depends much on the projection. All the states, of both spins, per eV and atom: 0.946 at the Fermi level. Below it they average 0.958 over 0.3 eV and 0.710 over 1.5 eV, and above it 1.811 and 1.805. Within 1.5 eV of the Fermi level, and averaged over about 0.1 eV, that density is highest (2.53) at +0.45 eV, and stays above half of that from +0.03 to +0.62 eV. It is lowest (0.52) at −1.40 eV."]}, "run_times": {"this_property": ["Our DFT code, r²SCAN single point with density of states, 6 runs (4 atoms, 18×18×18 k-mesh for the density of states, spin-polarised): from 4.5 min (10×10×10 k-mesh) to 8.3 min (15×15×15 k-mesh) on 16 vCPUs (AMD EPYC), summing to 38 min.", "Of these, the runs added for the analysis of the shells (methods run: r²SCAN) used 5.4 vCPU-hours.", "Of these, the runs added for the analysis of the Fermi level (methods run: r²SCAN) used 4.8 vCPU-hours.", "A calculation may also rest on runs that weren't added for it."]}}